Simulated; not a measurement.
{"formula": "Sc2MgRh3", "space_group": "P-3m1", "property": "relaxed structure and formation energy", "method": {"name": "r²SCAN", "program": "dft", "known_error": "On alloys and other crystals with few anions or none in our tests, it missed measured formation enthalpies by 0.05 eV per atom and volumes by 1.5% on average. Its competing phases and elements may have used any of our builds. Put on one zero, their energies agreed within 0.13 meV per atom in nine of ten, but about one magnetic run in fifty ended in another state."}, "notes": ["A learned potential took the relaxation's first steps, and DFT finished it. No distortion of lower symmetry was looked for, except any that an order of spins or orbitals brings, so the crystal may be unstable against one.", "The hull is built from a list of measured and predicted phases of these elements, in the same method. Most of those were relaxed by a learned potential and then loosely by DFT, which in a few left the potential's cell as it was.", "In our tests the cohesive energies of 22 transition metals missed by 0.4 eV per atom on average, and a compound carries its elements' errors in proportion.", "The states at the Fermi level are averaged over about 0.1 eV.", "A label such as Sc1 counts that element's sites, in the structure's order.", "The formation energy is relative to hcp Sc (ferromagnetic in r²SCAN, unlike the real metal; the moments lower that metal by about 40 meV per Sc atom), hcp Mg and fcc Rh."], "values": {"formation_energy_eV_per_atom": -0.934, "energy_above_hull_meV_per_atom": 6, "cohesive_energy_eV_per_atom": 5.28, "band_gap_eV": 0.0, "states_at_fermi_level_per_eV_per_atom": 0.3, "unenhanced_sommerfeld_coefficient_mJ_per_K2_per_mol_of_atoms": 0.71, "density_g_per_cm3": 7.35, "volume_Å3_per_atom": 15.92, "magnetic_order": "none", "dimensions_of_bonding": 3, "is_polar": false, "nearest_neighbours_Å": {"Sc–Rh": 2.66, "Mg–Rh": 2.71}, "neighbours": {"Sc1": "8 Rh (2 at 2.73 and 6 at 2.74 Å) and 6 Sc at 3.23 Å", "Sc2": "8 Rh (6 at 2.74 and 2 at 2.75 Å) and 6 Mg at 3.16 Å", "Sc3": "8 Rh at 2.66 to 2.83 Å, 3 Mg at 3.13 Å and 3 Sc at 3.23 Å", "Mg": "8 Rh at 2.71 to 2.77 Å and 6 Sc (3 at 3.13 and 3 at 3.16 Å)", "Rh1": "5 Sc (3 at 2.71, 1 at 2.73 and 1 at 2.75 Å), 3 Mg at 2.75 Å and 6 Rh (3 at 3.17 and 3 at 3.18 Å)", "Rh2": "4 Sc (1 at 2.66 and 3 at 2.74 Å), 4 Mg (1 at 2.71 and 3 at 2.74 Å) and 6 Rh (3 at 3.15 and 3 at 3.18 Å)", "Rh3": "7 Sc (3 at 2.74, 3 at 2.78 and 1 at 2.83 Å), 1 Mg at 2.77 Å and 6 Rh (3 at 3.16 and 3 at 3.17 Å)"}, "lowest_mixture_of_other_formulas": [{"formula": "Sc3MgRh4", "space_group": "R-3m", "share_of_atoms": 0.667, "formation_energy_eV_per_atom": -0.976, "structure_is_from": "Alexandria"}, {"formula": "ScMgRh2", "space_group": "Fm-3m", "share_of_atoms": 0.333, "formation_energy_eV_per_atom": -0.838, "structure_is_from": "the Materials Project"}], "energy_above_that_mixture_meV_per_atom": -3}, "structure": {"cell": {"a": 4.483, "c": 10.973}, "sites": [["Sc", "1a", 0, 0, 0], ["Sc", "1b", 0, 0, 0.5], ["Sc", "2d", "1/3", "2/3", 0.1754], ["Mg", "2d", "1/3", "2/3", 0.665], ["Rh", "2c", 0, 0, 0.2492], ["Rh", "2d", "1/3", "2/3", 0.4181], ["Rh", "2d", "1/3", "2/3", 0.9176]], "relaxed_in": "r²SCAN", "before_relaxation": {"source": "a calculated one from the Alexandria database", "space_group": "P-3m1", "cell": {"a": 4.513, "c": 11.041}, "sites": [["Sc", "1a", 0, 0, 0], ["Sc", "1b", 0, 0, 0.5], ["Sc", "2d", "1/3", "2/3", 0.175], ["Mg", "2d", "1/3", "2/3", 0.6652], ["Rh", "2c", 0, 0, 0.249], ["Rh", "2d", "1/3", "2/3", 0.4181], ["Rh", "2d", "1/3", "2/3", 0.9175]]}}, "notes_on_the_results": {"notes": ["The crystal lies 6 meV per atom above another structure of this formula, one built by analogy with a form of Sc₂Rh₃Cd, in space group P-3m1 too but with its atoms arranged differently. That structure has a formation energy of −0.940 eV per atom and 15.9 Å³ per atom, and is listed with 6 atoms in its primitive cell. On its own mesh of k-points, that structure's gap is zero in r²SCAN.", "No lower state came from starting with parallel spins.", "Its electrons could fill whole bands, but these overlap the next by at least 0.91 eV."]}, "run_times": {"relaxation_and_ground_state": ["The learned potential PET-MAD, first guess at the structure, which DFT may not use (12 atoms): 11 s on 4 vCPUs (AMD EPYC).", "r²SCAN single point, 5 runs (12 atoms): from 7 s (243 k-points, light settings) to 13 s (605 k-points) on 4 vCPUs (AMD EPYC), summing to 56 s.", "r²SCAN relaxation (12 atoms, 243 k-points, 5 steps): 8 s on 16 vCPUs (AMD EPYC).", "r²SCAN single point with band energies (12 atoms, 243 k-points, bands at 139 k-points): 15 s on 16 vCPUs (AMD EPYC).", "Together these used 11 vCPU-minutes."]}}